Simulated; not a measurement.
{"material": "amorphous SiO₂/largely crystalline HfO₂ with an oxide layer of 75% Sr and 25% Tc", "family": "dipole layers between amorphous silica and largely crystalline hafnia", "design": {"dopant": "Tc", "codopant": "Sr", "share": 75}, "added_cations_1e14_per_cm2": {"Sr": 5.44, "Tc": 1.81}, "method": "Learned potentials made this structure. NEP89 quenched the two films, and PET-MAD relaxed them, and then, with every mass set to 25 u, melted the middle of the stack at 5000 K, held it at 3200 K for 4.5 ps, cooled it to 1400 K in 9 ps and then to 100 K, and relaxed it. r²SCAN at 500 eV (PAW, Γ point, dipole correction) then relaxed it for up to 12 steps, towards 0.12 eV/Å. Atoms tagged 0 stayed where the potentials put them, and those tagged 2 moved as one body. The undoped stacks' and crystalline oxides' values were calculated beforehand in the DFT code, with the same PAW files. A threshold shift is the vacuum step of a blank, which is the same stack with a layer of HfO₂, less this stack's. In trials with Tc alone, no chain of bonds joined the silica to the hafnia in 8 of 11 cells. The shift of such a cell is that of two separate faces with the oxide between them, and not of a bonded gate stack.", "check_against_measurements": "This method missed its check: for six elements, differences between mean shifts were 0.32 V off, where 0.25 was allowed and predicting no change gives 0.44. That supports a large change's direction, and not its size. The other quantities are unchecked. Measured with Sr alone, in other stacks: the most negative of five caps of unknown dose (Kirsch et al., Applied Physics Letters, 2008), whose shifts were 0.25 to 0.6 V in size (Sivasubramani et al., VLSI Symposium 2007). No measured shift was compared for Tc.", "limits": "There is no silicon channel, gate metal or fixed charge, and the layer was put at the interface by hand. The potentials have no explicit long-range electrostatics. PET-MAD's energies favour large dipoles more than r²SCAN's do, so it probably exaggerates differences between layers. The slab's free faces can set its gap. The melt's height is fixed by an assumed volume for each oxide, which the added thickness mostly repeats.", "note": "This is one small glass. Its step scatters from glass to glass by 0.6 to 1.2 V, depending on the layer, so only the mean of many is a prediction. A state's shares are as the DFT code divides it among the atoms, and another division would give other shares.", "zero_of_the_shifts": "The blank only adds HfO₂ to HfO₂, which should shift nothing, yet its vacuum step lies 0.26 ± 0.05 V from that of the stack with no layer, for an unknown cause. So the zero of these shifts is unsure by about that much, and those from the blank were mostly more negative than the measured ones.", "threshold_shift_of_all_cells_V": {"mean": -0.883, "standard_error": 0.09, "cells": 110, "mean_from_the_stack_with_no_layer": -0.602}, "r2SCAN": {"vacuum_step_hafnia_less_silica_eV": -1.017, "slab_gap_eV": 1.709, "highest_filled_state_shares": {"O": 0.94, "Si": 0.0, "Hf": 0.05, "Sr": 0.0, "Tc": 0.0}, "lowest_empty_state_shares": {"O": 0.48, "Si": 0.0, "Hf": 0.01, "Sr": 0.01, "Tc": 0.5}, "threshold_shift_V": -0.76, "largest_force_left_eV_per_angstrom": 0.15, "dopants": {"Sr": {"effective_coordination_number": 5.45, "oxygen_bond_angstrom": 2.529, "share_of_its_oxygens_on_Si": 0.59, "share_of_its_oxygens_on_Hf": 0.38}, "Tc": {"effective_coordination_number": 3.98, "oxygen_bond_angstrom": 1.719, "share_of_its_oxygens_on_Si": 0.0, "share_of_its_oxygens_on_Hf": 0.38}}, "Si_O_Si_bridges": 40, "oxygens_on_one_Si": 17, "O_O_bonds": 0}, "structure_from_the_learned_potentials": {"cell_angstrom": [10.5, 10.5, 30.0], "elements": "O O Si O Si Si Si O O O O Si O O O O O O O Si O Si O Si O Si Si O O Si O Si O O O O O Si O O Si O Si Si O O Si O O O O Si Si O O O Si O Si O O O O O O O O Si O Si Si O O O O O Hf O O Hf Hf Hf O O Hf O O O O O Hf O O Hf Hf Hf Hf O O O O O Hf O Hf O O O Hf O O O O O O O Hf Hf Hf Hf Hf O Hf Hf O O O O O O Hf O O Hf O O O Hf O O Hf O O O O O O O Sr Sr O Sr Tc O Sr O O Sr Sr O O O Tc O O", "tags": "101011100100100101101010100100100100001110111010000001001110011101100010112121111111211222211212121111211221211222221111112121111111211112211111111111111111111111111", "positions_angstrom": [[3.784, 1.414, 9.906], [4.858, 1.587, 7.541], [4.872, 6.739, 9.453], [4.294, 5.002, 6.619], [9.637, 2.839, 12.019], [2.104, 3.11, 13.058], [3.77, 8.424, 18.739], [9.667, 4.363, 6.024], [8.791, 8.791, 8.167], [0.629, 2.878, 12.516], [9.619, 6.216, 7.687], [8.195, 3.984, 6.644], [3.967, 5.698, 10.402], [8.882, 0.385, 5.072], [7.023, 5.058, 6.288], [9.505, 3.462, 10.542], [2.601, 3.229, 5.808], [2.842, 3.098, 18.195], [7.297, 2.103, 10.176], [2.325, 1.642, 5.908], [8.702, 5.532, 14.98], [7.65, 1.052, 5.918], [7.781, 10.127, 14.499], [9.894, 7.629, 8.423], [3.969, 1.126, 15.493], [5.708, 5.776, 6.876], [1.197, 8.036, 6.148], [9.427, 6.13, 12.332], [0.794, 8.129, 7.745], [0.125, 5.529, 6.593], [5.464, 7.808, 10.451], [8.999, 10.402, 8.173], [2.305, 1.253, 7.512], [2.188, 4.085, 14.34], [0.942, 1.291, 5.166], [7.701, 0.554, 7.47], [5.988, 5.991, 8.464], [3.509, 1.893, 8.418], [7.135, 10.086, 11.219], [1.346, 5.876, 11.074], [2.838, 5.523, 11.571], [0.524, 9.231, 5.295], [4.042, 0.948, 13.872], [2.882, 5.563, 14.595], [8.766, 3.657, 13.12], [8.339, 3.732, 8.241], [8.54, 5.252, 13.418], [3.242, 3.494, 8.428], [4.696, 9.592, 6.984], [5.389, 7.23, 6.214], [7.774, 2.646, 5.865], [4.857, 0.524, 6.283], [4.173, 8.086, 6.892], [7.085, 4.66, 10.507], [3.883, 7.493, 8.386], [3.593, 0.827, 5.299], [8.027, 3.608, 9.823], [4.156, 9.912, 17.954], [0.143, 6.921, 11.456], [1.544, 5.079, 7.253], [6.196, 0.616, 5.385], [8.93, 1.371, 12.097], [3.156, 6.208, 13.029], [9.865, 7.33, 10.043], [0.556, 6.672, 5.527], [9.204, 0.382, 9.688], [2.931, 3.907, 11.87], [10.387, 0.167, 5.652], [2.803, 8.039, 6.031], [2.924, 4.26, 7.023], [8.084, 0.776, 10.806], [10.269, 0.291, 7.263], [0.696, 4.568, 20.875], [8.605, 1.152, 22.096], [6.183, 4.598, 23.104], [4.22, 6.976, 18.054], [1.908, 6.345, 24.081], [5.132, 6.337, 21.645], [8.563, 4.403, 18.237], [1.522, 6.312, 20.339], [6.4, 5.541, 15.273], [6.032, 0.038, 18.916], [6.577, 9.543, 16.819], [8.524, 8.137, 22.109], [9.594, 1.096, 23.859], [10.292, 2.599, 19.753], [10.104, 10.019, 19.922], [6.182, 1.098, 23.111], [8.38, 2.846, 24.205], [3.238, 8.096, 24.042], [7.071, 6.351, 22.486], [5.48, 8.538, 19.343], [3.258, 8.05, 20.354], [1.909, 9.842, 24.084], [4.183, 8.053, 22.253], [7.072, 2.847, 22.486], [1.83, 2.957, 20.125], [8.378, 6.34, 24.201], [8.594, 4.618, 22.124], [0.624, 8.0, 20.985], [6.474, 7.784, 14.403], [0.285, 10.228, 14.774], [9.595, 4.596, 23.846], [8.106, 7.999, 18.533], [6.914, 3.258, 18.056], [3.234, 1.094, 24.032], [0.157, 2.838, 23.142], [6.746, 6.748, 16.742], [7.072, 9.848, 22.489], [5.674, 4.794, 18.591], [2.635, 6.32, 22.218], [8.377, 9.842, 24.212], [0.156, 6.344, 23.145], [0.156, 9.842, 23.154], [6.181, 8.098, 23.113], [0.869, 4.591, 24.918], [4.188, 4.622, 22.217], [4.246, 1.092, 22.109], [3.611, 5.001, 18.275], [9.219, 4.505, 20.148], [3.534, 1.266, 17.423], [1.803, 5.791, 18.394], [9.594, 8.096, 23.854], [9.153, 8.109, 20.168], [3.236, 4.598, 24.03], [9.661, 10.219, 17.282], [2.14, 1.027, 19.8], [2.593, 9.902, 22.137], [4.857, 0.936, 20.13], [7.642, 2.982, 20.419], [6.461, 6.869, 18.731], [5.087, 9.778, 21.931], [0.868, 1.096, 24.928], [8.884, 1.154, 20.048], [10.028, 6.347, 19.542], [1.853, 6.515, 15.334], [2.614, 2.781, 22.063], [1.907, 2.843, 24.079], [0.867, 8.091, 24.926], [7.456, 10.042, 20.446], [1.618, 9.625, 20.255], [3.268, 4.71, 20.239], [8.94, 8.127, 15.822], [7.709, 1.305, 18.438], [6.93, 5.487, 13.234], [3.939, 9.919, 13.382], [6.722, 3.742, 16.082], [2.661, 1.654, 13.312], [7.285, 2.01, 14.417], [2.009, 8.603, 14.046], [0.642, 8.174, 12.235], [4.704, 10.036, 11.07], [10.457, 0.678, 16.157], [2.103, 8.78, 18.485], [7.452, 7.599, 11.57], [5.266, 1.724, 13.119], [7.561, 6.307, 20.452], [10.187, 6.136, 16.929], [5.171, 3.24, 11.042], [1.473, 1.187, 16.83], [5.118, 2.909, 21.753], [4.334, 5.363, 15.321], [7.403, 8.787, 15.506], [5.392, 1.835, 17.719], [9.456, 2.011, 15.749]]}, "structure_after_r2SCAN": {"cell_angstrom": [10.5, 10.5, 30.0], "elements": "O O Si O Si Si Si O O O O Si O O O O O O O Si O Si O Si O Si Si O O Si O Si O O O O O Si O O Si O Si Si O O Si O O O O Si Si O O O Si O Si O O O O O O O O Si O Si Si O O O O O Hf O O Hf Hf Hf O O Hf O O O O O Hf O O Hf Hf Hf Hf O O O O O Hf O Hf O O O Hf O O O O O O O Hf Hf Hf Hf Hf O Hf Hf O O O O O O Hf O O Hf O O O Hf O O Hf O O O O O O O Sr Sr O Sr Tc O Sr O O Sr Sr O O O Tc O O", "tags": "101011100100100101101010100100100100001110111010000001001110011101100010112121111111211222211212121111211221211222221111112121111111211112211111111111111111111111111", "positions_angstrom": [[3.818, 1.448, 9.909], [4.858, 1.587, 7.541], [4.971, 6.862, 9.428], [4.294, 5.002, 6.619], [9.737, 3.051, 12.07], [2.195, 3.461, 13.128], [4.273, 9.164, 18.43], [9.667, 4.363, 6.024], [8.791, 8.791, 8.167], [0.656, 3.377, 12.725], [9.619, 6.216, 7.687], [8.195, 3.984, 6.644], [4.139, 5.842, 10.429], [8.882, 0.385, 5.072], [7.023, 5.058, 6.288], [9.63, 3.647, 10.563], [2.601, 3.229, 5.808], [3.354, 3.876, 17.883], [7.468, 2.203, 10.27], [2.325, 1.642, 5.908], [8.839, 5.937, 14.77], [7.65, 1.052, 5.918], [8.09, 10.676, 14.087], [9.894, 7.629, 8.423], [4.328, 1.601, 15.348], [5.708, 5.776, 6.876], [1.197, 8.036, 6.148], [9.554, 6.119, 12.181], [0.794, 8.129, 7.745], [0.125, 5.529, 6.593], [5.615, 7.998, 10.316], [8.999, 10.402, 8.173], [2.305, 1.253, 7.512], [2.469, 4.449, 14.385], [0.942, 1.291, 5.166], [7.701, 0.554, 7.47], [5.988, 5.991, 8.464], [3.509, 1.893, 8.418], [7.342, 10.226, 11.333], [1.557, 6.208, 11.106], [3.018, 5.758, 11.588], [0.524, 9.231, 5.295], [4.108, 1.251, 13.776], [3.066, 5.978, 14.561], [8.669, 3.779, 13.078], [8.339, 3.732, 8.241], [8.59, 5.397, 13.285], [3.242, 3.494, 8.428], [4.696, 9.592, 6.984], [5.389, 7.23, 6.214], [7.774, 2.646, 5.865], [4.857, 0.524, 6.283], [4.173, 8.086, 6.892], [7.181, 4.773, 10.48], [3.883, 7.493, 8.386], [3.593, 0.827, 5.299], [8.143, 3.706, 9.851], [4.685, 10.622, 17.71], [0.208, 7.057, 11.448], [1.544, 5.079, 7.253], [6.196, 0.616, 5.385], [9.32, 1.494, 12.015], [3.46, 6.47, 12.996], [9.935, 7.387, 10.022], [0.556, 6.672, 5.527], [9.276, 0.405, 9.658], [3.012, 4.149, 11.88], [10.387, 0.167, 5.652], [2.803, 8.039, 6.031], [2.924, 4.26, 7.023], [8.303, 0.894, 10.872], [10.269, 0.291, 7.263], [1.22, 5.306, 20.55], [9.144, 1.934, 21.735], [6.724, 5.38, 22.752], [4.728, 7.755, 17.719], [2.449, 7.127, 23.729], [5.678, 7.123, 21.279], [8.95, 5.142, 17.944], [2.061, 7.046, 19.992], [6.664, 6.152, 15.116], [6.517, 0.76, 18.608], [7.057, 10.247, 16.432], [9.068, 8.915, 21.76], [10.134, 1.878, 23.506], [10.797, 3.353, 19.409], [10.636, 10.8, 19.638], [6.722, 1.88, 22.759], [8.92, 3.628, 23.853], [3.778, 8.878, 23.69], [7.612, 7.132, 22.134], [6.023, 9.257, 19.074], [3.776, 8.841, 20.031], [2.449, 10.624, 23.732], [4.736, 8.836, 21.907], [7.612, 3.629, 22.134], [2.367, 3.744, 19.776], [8.918, 7.122, 23.849], [9.131, 5.376, 21.77], [1.152, 8.754, 20.608], [6.866, 8.307, 14.071], [0.505, 11.04, 14.498], [10.136, 5.378, 23.494], [8.652, 8.675, 18.168], [7.293, 3.994, 17.939], [3.774, 1.876, 23.68], [0.697, 3.62, 22.79], [7.189, 7.492, 16.426], [7.612, 10.63, 22.137], [6.105, 5.587, 18.388], [3.181, 7.107, 21.873], [8.917, 10.624, 23.859], [0.696, 7.126, 22.793], [0.696, 10.624, 22.802], [6.721, 8.88, 22.76], [1.409, 5.373, 24.566], [4.716, 5.416, 21.833], [4.797, 1.878, 21.799], [4.09, 5.793, 17.776], [9.752, 5.247, 19.818], [3.876, 1.958, 17.313], [2.308, 6.537, 18.055], [10.134, 8.878, 23.502], [9.687, 8.862, 19.814], [3.776, 5.38, 23.678], [10.151, 10.933, 17.081], [2.658, 1.778, 19.233], [3.119, 10.729, 21.766], [5.35, 1.749, 19.772], [8.125, 3.746, 20.074], [6.964, 7.604, 18.441], [5.633, 10.566, 21.572], [1.408, 1.878, 24.576], [9.4, 1.894, 19.688], [10.548, 7.063, 19.218], [1.958, 6.955, 15.129], [3.135, 3.484, 21.685], [2.448, 3.625, 23.727], [1.408, 8.872, 24.574], [7.996, 10.779, 20.098], [2.141, 10.397, 19.908], [3.752, 5.476, 19.896], [9.395, 8.758, 15.378], [8.157, 2.05, 18.123], [7.009, 5.811, 13.11], [3.915, 10.206, 13.385], [6.945, 4.422, 15.969], [2.696, 1.981, 13.354], [6.898, 2.244, 14.895], [1.863, 9.071, 13.942], [0.454, 8.364, 12.26], [4.928, 10.217, 11.147], [10.786, 1.465, 15.918], [2.605, 9.529, 18.153], [7.628, 7.767, 11.45], [5.329, 1.919, 12.934], [8.109, 7.087, 20.129], [10.4, 6.758, 16.628], [5.226, 3.372, 10.915], [1.839, 2.041, 16.466], [5.654, 3.694, 21.415], [4.452, 5.901, 15.483], [7.815, 9.36, 15.13], [5.825, 2.488, 17.349], [9.652, 2.704, 15.623]]}, "run_times": ["melt and quench of 2 cells with the learned potential PET-MAD, 64 runs (165 atoms): 2,570 to 5,866 s each on 4 vCPUs (AMD EPYC, Intel Xeon).", "r²SCAN relaxation, 127 runs (165 atoms): 171 to 1,228 s each on 16 vCPUs (AMD EPYC, Intel Xeon).", "HSE06 single point, 4 runs (165 atoms): 699 to 2,235 s each on 16 vCPUs (AMD EPYC, Intel Xeon)."]}